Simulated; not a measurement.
{"formula": "TlAuCl4", "space_group": "C2/c", "property": "Bader charges", "method": {"name": "r²SCAN+rVV10, with Bader's analysis of the density", "program": "our DFT code", "known_error": "In our tests on over 100 crystals, our DFT code's and VASP's mean charges of an element differed by 0.01 e in the median, and by about 0.3 e at most, in perchlorates, where our DFT code's match a calculation with all the electrons."}, "notes": ["A Bader charge is not an oxidation state: in a salt it's usually smaller, and in an alloy it also counts how the atoms share the space.", "Our own script averages the atoms' charges, and gives any maximum of the density on a bond between two like atoms of a non-metal or metalloid to those atoms.", "The values leave out spin–orbit coupling.", "The remaining notes are on the crystal's structure and ground state.", "In our tests on compounds of Rh, Ir, Pd, Pt or Au with oxygen or a halogen, the gap in r²SCAN+rVV10 was typically 30 to 50% narrower than HSE06's, which may itself be too wide."], "structure": {"cell": {"a": 11.974, "b": 5.681, "c": 9.704, "beta": 100.42}, "sites": [["Tl", "4e", 0, 0.2348, 0.25], ["Au", "4c", 0.25, 0.25, 0], ["Cl", "8f", 0.0569, 0.2568, 0.9276], ["Cl", "8f", 0.2307, 0.0571, 0.6495]], "relaxed_in": "r²SCAN+rVV10", "starting_structure": "a measured one from the Crystallography Open Database"}, "values": {"mean_charges_e": {"Tl": 0.79, "Au": 0.84, "Cl": -0.41}, "mean_basin_volumes_Å3": {"Tl": 30.2, "Au": 21.0, "Cl": 27.8}}, "ground_state": {"method": "r²SCAN+rVV10", "program": "our DFT code", "energy_above_hull_meV_per_atom": 0, "magnetic_order": "none"}, "run_times": {"this_property": ["Our DFT code, r²SCAN+rVV10 single point with Bader charges (12 atoms, 128 k-points): 14 s on 16 vCPUs (AMD EPYC)."]}}